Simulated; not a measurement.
{"formula": "VPd5Au2", "space_group": "I4/mmm", "property": "Mössbauer parameters", "of": {"nucleus": "197Au"}, "method": {"name": "r²SCAN", "program": "dft", "known_error": "Those of linear gold(I) were 11 to 38% too small, and those of square-planar gold(III) up to 1.9 mm/s off, most of all where the measured one is near zero. These runs use the DFT code's usual PAW data, as the ground state did."}, "notes": ["The hyperfine field rests on the calculated magnetic order, leaves out its orbital and dipolar parts, which can be as large, and isn't given as a value. It has hardly been tested at this nucleus, and may be several times off.", "Spin–orbit coupling is left out, which can move the gradients at and beside Au. In our tests it moved some heavy elements' by next to nothing, and Bi's in Bi₂Se₃ by over half.", "The gradients are those of the magnetic state, whose order, uneven filling of the orbitals or slight distortion can give a site a gradient or an asymmetry that the structure's symmetry forbids.", "The remaining notes are on the crystal's structure and ground state.", "r²SCAN can give a metal moments that are too large, or that the real one lacks, and can choose the wrong order."], "structure": {"cell": {"a": 3.97, "c": 15.606}, "sites": [["V", "2a", 0, 0, 0], ["Pd", "2b", 0, 0, 0.5], ["Pd", "8g", 0, 0.5, 0.1173], ["Au", "4e", 0, 0, 0.2513]], "relaxed_in": "r²SCAN", "starting_structure": "a guess, made by putting other elements into another crystal's structure, and relaxing or resizing it with learned potentials"}, "values": {"sites": {"Au": {"isomer_shift_mm_per_s": null, "quadrupole_splitting_mm_per_s": 0.26, "Vzz_1e21_V_per_m2": 2.48, "asymmetry": 0.01, "Vzz_axis": "along c", "contact_hyperfine_field_T": null}}}, "ground_state": {"method": "r²SCAN", "program": "dft", "energy_above_hull_meV_per_atom": 0, "magnetic_order": "antiferromagnetic"}, "notes_on_the_results": {"notes": ["The parameters are for atoms at rest. Velocities are for the γ ray of 77.3 keV. The splitting has the sign of eQVzz, for the ground level's tabulated quadrupole moment Q of +547 mb (Stone, IAEA, INDC(NDS)-0833, 2021).", "At Au the isomer shift comes out as +0.58 mm/s.", "At Au, a coarser mesh of k-points changes the quadrupole splitting by 0.01 mm/s.", "At Au the calculation gives a contact hyperfine field of size 11.9 T.", "By Löwdin's projections in the DFT code, Au's d orbitals hold 9.74 electrons, and dxy + dx²−y² − (dxz + dyz)/2 − dz² is 0.00, with z along the axis of Vzz. These counts move charge from anions to cations, so they compare only between sites with like neighbours, and to about 0.03 electron. A positive imbalance makes Vzz more positive, but uneven p orbitals, which aren't counted, often outweigh it.", "The isomer shift is against a source in Pt, from the density at the nucleus by a straight line that is fitted to the measured shifts of 12 sites. It misses those by nearly a fifth of their range, so the shift isn't given as a value."]}, "run_times": {"this_property": ["r²SCAN single point with electric field gradients (16 atoms, 768 k-points, spin-polarised): 3.3 min on 16 vCPUs (Intel Xeon).", "r²SCAN single point with electric field gradients on a coarser k-mesh as a check (16 atoms, 420 k-points, spin-polarised): 1.9 min on 16 vCPUs (Intel Xeon).", "r²SCAN single point (16 atoms, 420 k-points, spin-polarised): 1.9 min on 16 vCPUs (AMD EPYC).", "Together these used 1.9 vCPU-hours."]}}